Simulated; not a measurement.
{"material": "amorphous As₂₃Sb₂₀Se₅₇", "family": "selector and phase-change alloys", "design": {"base": "Se", "second": "As", "second_percent": 23, "third": "Sb", "third_percent": 20, "fourth": null, "fourth_percent": 0}, "nominal_atomic_percent": {"As": 23.0, "Sb": 20.0, "Se": 57.0}, "method": "One cell of this glass, which learned potentials quenched from the melt and DFT then relaxed. One cell's values scatter about the glass's. The melts were cooled under a load, which was chosen to bring six trial glasses near their measured densities. So fast a quench leaves more disorder than a real glass has, and the composition may really crystallise or unmix. VASP then calculated the cells in r²SCAN+rVV10 at one k-point, without spin. A cell counts as relaxed if no force is over 0.15 eV/Å. A learned potential proposes how the ions follow a strain or a field, and directions in which it slides are pinned. That can leave one cell's modulus a fifth too high. The moduli are Voigt's averages, an upper bound. Neighbours are counted within 0.4 Å of the sum of their covalent radii but not across four-membered rings, and their means are over the atoms. The mean bond length averages each kind of bond's median. The formation energy is from the elements' crystals and molecules, whose runs had their own cutoff and k-meshes, with no correction. The electrons' responses are plain r²SCAN's. The spectrum is of independent electrons on a finer mesh, with the empty bands raised by HSE06's shift. Tauc's line is fitted where α is 100,000 to 400,000 per cm. The index is at 1550 nm, from that spectrum alone. The index leaves out the defects' absorption, below the Tauc gap or under 0.25 eV in r²SCAN. A nearly gapless cell's index can be a fifth from the others'.", "check_against_measurements": {"summary": "Against measurements on chalcogenide films and glasses, this method's mean error, and its root-mean-square error in a change, were: density 3% low and 4% (32 cases, and 1 with no value); Young's modulus 14% low and 20% (32 cases); index 7% high and 11% (18 cases); dielectric constant κ 4% high and 24% (8 cases, and 2 with no value); Tauc gap 22% low and 29% (27 cases). Over amorphous materials of all sorts, they were 1% high and 2% for 50 bond lengths, and 1% high and 13% for 53 coordination numbers. Between like materials the Tauc gap did no better than predicting no change. There were too few cases to judge dielectric constant κ. No formation energy or thermal conductivity was compared.", "properties": {"density": {"bar": "met", "least_change_taken_as_resolved": "10%"}, "Young's modulus": {"bar": "missed, with an error in a change of 20%, against a bar of 13% and 44% for predicting no change", "least_change_taken_as_resolved": "22%"}, "refractive index": {"bar": "missed, with an error in a change of 11%, against a bar of 3.5% and 22% for predicting no change", "least_change_taken_as_resolved": "13%"}, "mean bond length": {"bar": "missed, with an error in a change of 2.7% among films, against a bar of 2% and 22% for predicting no change", "least_change_taken_as_resolved": "4%"}, "mean coordination number": {"bar": "missed, with an error in a change of 13% (15% among films), against a bar of 10% and 69% for predicting no change", "least_change_taken_as_resolved": "17%"}}, "failed": {"Tauc gap, between like materials": "an error in a change of 29%, against a bar of 9% and 24% for predicting no change"}}, "atoms_in_the_cell": {"As": 22, "Sb": 20, "Se": 56}, "density_g_per_cm3": 4.891, "youngs_modulus_gpa": 15.943, "mean_coordination": 2.469, "mean_bond_length_angstrom": 2.54, "formation_energy_ev_per_atom": -0.107, "static_dielectric_constant": 19.252, "refractive_index": 3.162, "tauc_gap_ev": 1.4, "bulk_modulus_gpa": 15.83, "shear_modulus_gpa": 5.984, "electronic_dielectric_constant": 9.52, "hse06_gap_between_levels_at_gamma_ev": 1.138, "failures": [], "structure_from_the_learned_potential": {"cubic_cell_side_angstrom": 14.168, "positions_angstrom": {"As": [[10.467, 4.505, 6.961], [13.48, 7.69, 11.365], [8.122, 7.77, 4.71], [6.317, 7.257, 10.819], [10.581, 0.711, 6.105], [8.063, 4.193, 10.681], [12.993, 11.219, 11.091], [5.589, 12.096, 12.896], [12.195, 13.131, 6.902], [8.687, 10.234, 11.178], [10.903, 1.714, 1.037], [12.331, 6.457, 4.267], [13.979, 3.33, 0.526], [0.103, 6.707, 1.013], [6.432, 7.347, 2.159], [9.576, 13.023, 3.181], [7.046, 10.669, 1.998], [6.438, 9.249, 5.816], [4.524, 0.97, 3.321], [4.883, 13.503, 10.89], [7.109, 5.659, 5.522], [4.928, 8.596, 13.356]], "Sb": [[9.025, 0.531, 9.773], [2.674, 4.477, 6.183], [0.257, 4.294, 9.242], [2.588, 2.539, 0.629], [1.533, 8.181, 4.131], [1.356, 11.629, 10.212], [2.159, 11.87, 0.258], [3.733, 9.005, 8.279], [9.059, 10.773, 7.039], [5.778, 1.4, 6.679], [11.728, 4.841, 13.558], [5.751, 4.333, 13.501], [10.803, 10.422, 0.366], [2.819, 1.44, 8.671], [13.362, 13.903, 13.372], [7.016, 0.77, 13.333], [1.864, 12.208, 6.744], [13.941, 11.704, 3.438], [10.16, 7.246, 9.582], [2.782, 7.054, 12.59]], "Se": [[1.076, 13.468, 2.069], [2.098, 2.999, 10.575], [13.73, 13.736, 5.121], [12.619, 4.676, 5.876], [1.462, 8.657, 10.851], [12.986, 2.074, 2.272], [4.446, 7.866, 5.986], [0.738, 8.911, 1.731], [7.537, 13.052, 1.938], [6.386, 2.188, 4.303], [9.815, 8.239, 12.007], [5.799, 5.412, 3.481], [13.51, 10.851, 13.389], [12.242, 13.508, 11.084], [3.879, 0.073, 5.464], [1.703, 13.677, 12.582], [3.561, 4.973, 0.621], [11.376, 12.692, 1.589], [9.129, 1.762, 12.28], [12.753, 7.472, 9.1], [13.404, 8.377, 5.312], [11.276, 11.23, 5.791], [13.283, 2.289, 12.631], [10.3, 10.682, 9.338], [8.631, 13.821, 7.023], [6.026, 10.966, 4.209], [0.521, 10.378, 7.942], [0.797, 13.88, 8.854], [7.264, 5.892, 9.088], [10.027, 3.964, 1.095], [4.51, 13.022, 0.659], [0.115, 5.502, 3.15], [4.252, 5.988, 10.722], [2.647, 2.519, 3.204], [7.78, 2.642, 8.883], [7.038, 12.949, 9.908], [4.26, 11.466, 7.693], [11.959, 7.134, 0.694], [9.087, 4.23, 4.998], [11.247, 2.293, 7.812], [9.339, 11.807, 12.88], [2.16, 10.741, 4.282], [3.866, 10.484, 12.304], [9.594, 1.296, 2.974], [0.178, 5.453, 11.705], [1.158, 2.452, 6.91], [5.147, 1.576, 11.691], [9.783, 8.132, 6.39], [10.43, 4.786, 10.593], [6.48, 2.5, 1.041], [4.713, 3.695, 7.574], [6.099, 9.181, 9.395], [4.267, 8.29, 1.525], [7.237, 6.301, 0.14], [1.728, 6.065, 8.009], [9.207, 9.862, 2.542]]}}, "structure_relaxed_by_dft": {"cubic_cell_side_angstrom": 14.241, "positions_angstrom": {"As": [[10.451, 4.494, 7.029], [13.578, 7.647, 11.377], [8.174, 7.832, 4.754], [6.315, 7.312, 10.863], [10.681, 0.714, 6.139], [8.137, 4.206, 10.819], [13.09, 11.244, 11.183], [5.601, 12.193, 13.011], [12.258, 13.167, 6.941], [8.772, 10.267, 11.257], [10.963, 1.703, 0.965], [12.298, 6.511, 4.347], [14.086, 3.307, 0.444], [0.002, 6.729, 1.06], [6.494, 7.403, 2.137], [9.616, 13.122, 3.193], [7.058, 10.785, 2.005], [6.456, 9.319, 5.844], [4.6, 0.983, 3.354], [4.945, 13.581, 10.956], [7.117, 5.719, 5.539], [4.986, 8.655, 13.431]], "Sb": [[9.088, 0.545, 9.803], [2.705, 4.482, 6.172], [0.284, 4.275, 9.218], [2.568, 2.513, 0.6], [1.489, 8.128, 4.173], [1.374, 11.719, 10.263], [2.178, 11.886, 0.276], [3.751, 9.026, 8.302], [9.09, 10.854, 7.129], [5.849, 1.475, 6.698], [11.848, 4.922, 13.621], [5.717, 4.353, 13.559], [10.816, 10.517, 0.411], [2.832, 1.407, 8.674], [13.461, 13.949, 13.455], [7.074, 0.794, 13.403], [1.911, 12.237, 6.765], [13.994, 11.675, 3.48], [10.205, 7.312, 9.702], [2.797, 7.172, 12.644]], "Se": [[1.114, 13.434, 2.125], [2.15, 3.017, 10.562], [13.784, 13.737, 5.13], [12.607, 4.733, 5.978], [1.458, 8.72, 10.873], [13.095, 1.987, 2.15], [4.502, 7.869, 6.019], [0.767, 8.902, 1.757], [7.605, 13.156, 1.896], [6.448, 2.238, 4.299], [10.045, 8.383, 12.131], [5.824, 5.488, 3.485], [13.633, 10.924, 13.491], [12.26, 13.503, 11.198], [3.919, 0.164, 5.521], [1.724, 13.701, 12.647], [3.517, 4.971, 0.585], [11.434, 12.792, 1.606], [9.179, 1.783, 12.325], [12.786, 7.485, 9.132], [13.414, 8.457, 5.297], [11.274, 11.308, 5.798], [13.358, 2.265, 12.641], [10.378, 10.745, 9.41], [8.697, 13.908, 7.051], [6.103, 11.066, 4.254], [0.557, 10.435, 7.988], [0.784, 13.936, 8.867], [7.319, 5.896, 9.194], [10.161, 4.009, 1.062], [4.489, 13.143, 0.686], [14.225, 5.521, 3.201], [4.228, 6.092, 10.743], [2.63, 2.448, 3.173], [7.83, 2.694, 8.988], [7.123, 12.998, 10.024], [4.303, 11.49, 7.704], [11.928, 7.201, 0.761], [9.139, 4.314, 5.01], [11.316, 2.289, 7.867], [9.229, 11.816, 13.037], [2.114, 10.702, 4.357], [3.938, 10.556, 12.364], [9.671, 1.331, 2.941], [0.318, 5.456, 11.672], [1.183, 2.45, 6.923], [5.181, 1.573, 11.748], [9.777, 8.176, 6.508], [10.519, 4.858, 10.754], [6.572, 2.571, 1.015], [4.712, 3.726, 7.623], [6.108, 9.22, 9.425], [4.305, 8.325, 1.54], [7.204, 6.364, 0.079], [1.712, 6.086, 7.959], [9.226, 9.981, 2.579]]}}, "run_times": ["melt and quench on a learned NEP in LAMMPS, and an anneal on PET-MAD-S 1.6, 6 runs (98 to 102 atoms): 1,037 to 1,105 s each on 4 vCPUs (AMD EPYC).", "r²SCAN+rVV10 relaxation in VASP, 6 runs (98 to 102 atoms): 384 to 907 s each on 16 vCPUs (AMD EPYC, Intel Xeon).", "r²SCAN response to a field in VASP, 4 runs (98 to 102 atoms): 1,882 to 3,195 s each on 16 vCPUs (AMD EPYC).", "r²SCAN+rVV10 force constants in VASP, 4 runs (98 to 102 atoms): 504 to 713 s each on 16 vCPUs (AMD EPYC).", "r²SCAN+rVV10 elastic constants in VASP, 6 runs (98 to 102 atoms): 573 to 1,424 s each on 16 vCPUs (AMD EPYC, Intel Xeon).", "HSE06 levels in VASP, 4 runs (98 to 102 atoms): 132 to 229 s each on 16 vCPUs (AMD EPYC, Intel Xeon).", "r²SCAN optical spectrum in VASP, 4 runs (98 to 102 atoms): 383 to 834 s each on 16 vCPUs (AMD EPYC, Intel Xeon)."]}